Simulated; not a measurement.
{"formula": "Cs2TiCl6", "space_group": "Fm-3m", "property": "Seebeck coefficient against doping and temperature", "of": {"carriers": "electrons"}, "method": {"name": "Boltzmann equation at a constant relaxation time, on HSE06's bands with spin–orbit coupling, as our own script fitted them to its levels and r²SCAN's", "program": "The DFT code and BoltzTraP2 26.3.1", "known_error": "In our only tests with gaps over 1 eV in r²SCAN, on three oxides and TiCoSb, whose gaps reach 2.2 eV, it fell short of all 14 measured coefficients, typically by a third."}, "notes": ["BoltzTraP2 interpolated the bands from 32 k-points that symmetry leaves distinct, and misses further points near the edges by about 1 meV.", "Each mass is that of one parabolic band with as many electrons and the same conductivity or Seebeck coefficient.", "While one sign of carrier conducts, the coefficient depends on how the relaxation time changes with energy, and not on its length. The second set of values has scattering in proportion to the density of states, which in doped crystals missed measurements by more, nearly always falling short, and sometimes had the wrong sign.", "Doping only moves the Fermi level in the static crystal's bands, which is crude at 10²¹ per cm³. Phonon drag and polarons are left out, and whether the crystal can be so doped or so heated isn't calculated.", "The remaining notes are on the crystal's structure and ground state.", "The gap of a halide in r²SCAN+rVV10 is typically 25 to 35% too narrow, by our tests."], "caution": "Some of these results are doubtful; see the notes after them.", "structure": {"cell": {"a": 10.149}, "sites": [["Cs", "8c", 0.25, 0.25, 0.25], ["Ti", "4a", 0, 0, 0], ["Cl", "24e", 0.2318, 0, 0]], "relaxed_in": "r²SCAN+rVV10", "starting_structure": "a measured one from the Crystallography Open Database"}, "values": {"net_doping_per_cm3": [1e+18, 1e+19, 1e+20, 1e+21], "seebeck_coefficient_microvolt_per_K": {"300 K": [-734, -535, -338, -146], "600 K": [-800, -601, -403, -206], "900 K": [-829, -630, -432, -233]}, "seebeck_coefficient_with_scattering_by_density_of_states_microvolt_per_K": {"300 K": [-676, -478, -281, -94], "600 K": [-758, -560, -361, -166], "900 K": [-799, -600, -402, -204]}, "conductivity_over_relaxation_time_1e18_per_ohm_m_s": {"300 K": [0.0072, 0.072, 0.71, 6.1], "600 K": [0.004, 0.04, 0.39, 3.5], "900 K": [0.0026, 0.026, 0.26, 2.4]}, "fermi_level_above_the_conduction_band_bottom_eV": {"300 K": [-0.16, -0.1, -0.04, 0.03], "600 K": [-0.39, -0.27, -0.15, -0.03], "900 K": [-0.64, -0.46, -0.28, -0.1]}, "conductivity_mass_in_electron_masses": {"300 K": [3.9, 3.9, 4.0, 4.6], "600 K": [7.1, 7.1, 7.2, 8.0], "900 K": [11, 11, 11, 12]}, "seebeck_mass_in_electron_masses": {"300 K": [6.4, 6.4, 6.4, 5.9], "600 K": [5.4, 5.4, 5.3, 5.0], "900 K": [4.5, 4.5, 4.5, 4.2]}, "highest_power_factor_over_relaxation_time_1e10_W_per_m_K2_s": {"300 K": 14, "600 K": 15, "900 K": 13}, "doping_at_that_power_factor_per_cm3": {"300 K": 6e+20, "600 K": 1e+21, "900 K": 1e+21}, "seebeck_coefficient_at_that_power_factor_microvolt_per_K": {"300 K": -183, "600 K": -206, "900 K": -233}, "gap_of_these_bands_eV": 3.55}, "ground_state": {"method": "r²SCAN+rVV10", "program": "dft", "energy_above_hull_meV_per_atom": 0, "magnetic_order": "none"}, "notes_on_the_results": {"notes": ["The bands are r²SCAN's, corrected by a fit to HSE06's own levels at 32 k-points. Near the edges the fit misses a point that is left out of it by about 2 meV, on average.", "The bands have a gap of 3.55 eV, against a gap of 2.51 eV in r²SCAN with spin–orbit coupling.", "Within 0.3 eV of their bottom, the conduction bands have minima at X (3 valleys) and at Γ (one valley, shared by 2 bands, 0.08 eV higher). Valleys with a barrier of under 15 meV between them count as one.", "The highest power factor is sought among the dopings of 10¹⁷ to 10²¹ per cm³ that give the coefficient the carriers' own sign, and leave the Fermi level within 0.5 eV of the gap. At 600 and 900 K it is still rising at one of those limits."]}, "run_times": {"this_property": ["r²SCAN single point, 2 runs (9 atoms): 5 s (4×4×4 k-mesh) and 7 s (6×6×6 k-mesh) on 4 vCPUs (AMD EPYC).", "r²SCAN single point with band energies, 2 runs (9 atoms, 4×4×4 k-mesh): 5 s (bands at 5 k-points) and 8 s (bands at 20 k-points) on 4 vCPUs (AMD EPYC).", "r²SCAN+SOC single point with band energies, 2 runs (9 atoms, 4×4×4 k-mesh): 12 s (bands at 44 k-points) and 13 s (bands at 16 k-points) on 16 vCPUs (Intel Xeon).", "r²SCAN+SOC single point with band energies (9 atoms, 4×4×4 k-mesh, bands at 4 k-points): 19 s on 4 vCPUs (Intel Xeon).", "Gaussian-process model of a hybrid's correction to the bands, 3 runs: 1 s each on 4 vCPUs (AMD EPYC), summing to 3 s.", "HSE06+SOC single point with band energies, 2 runs (9 atoms, 3×3×3 k-mesh, light settings): 69 s (bands at 19 k-points) and 69 s (bands at 9 k-points) on 16 vCPUs (Intel Xeon).", "BoltzTraP2, band interpolation and Boltzmann transport (9 atoms, 12 bands, 32 irreducible k-points): 7 s on 4 vCPUs (AMD EPYC).", "BoltzTraP2, band interpolation and search for valleys (9 atoms, 12 bands, 32 irreducible k-points): 2 s on 4 vCPUs (AMD EPYC).", "Together these used 47 vCPU-minutes."]}}